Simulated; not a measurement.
{"formula": "Na3Pa2TiSe6", "space_group": "C2/m", "property": "relaxed structure and formation energy", "method": {"name": "r²SCAN", "program": "dft", "known_error": "On compounds of Pa to Cm in our tests, with or without rVV10, it missed over 50 measured formation enthalpies by 0.07 to 0.08 eV per atom and 147 volumes by 2.2% on average. Its competing phases and elements may have used any of our builds. Put on one zero, their energies agreed within 0.13 meV per atom in nine of ten, but about one magnetic run in fifty ended in another state."}, "notes": ["A learned potential took the relaxation's first steps, and DFT finished it. No distortion of lower symmetry was looked for, except any that an order of spins or orbitals brings, so the crystal may be unstable against one.", "The values with spin–orbit coupling rest on a further run, with no atom moved and the spins started along c. All the others leave it out. With Pa to Cm we haven't tested the coupling's effect on the formation energy against measurement, and it can differ much between functionals and between programs.", "The hull is built from a list of measured and predicted phases of these elements, in the same method. Most of those were relaxed by a learned potential and then loosely by DFT, which in a few left the potential's cell as it was.", "In our tests the cohesive energies of 22 transition metals missed by 0.4 eV per atom on average, and a compound carries its elements' errors in proportion.", "In our tests the cohesive energies of Th to Cm missed by up to 1 eV per atom.", "The states at the Fermi level are averaged over about 0.1 eV.", "A label such as Na1 counts that element's sites, in the structure's order.", "Our list of phases has no other structure of this formula, so none was compared.", "Few compounds of Pa have been made, so a missing competing phase is likelier than usual.", "A partly filled 5f shell has several states in r²SCAN, and a calculation can end in one that is up to 0.1 eV per atom above the lowest, with another gap and another ranking of the magnetic orders.", "The moments on protactinium are the spins alone, without the orbital moment, which opposes the spin and is usually as large or larger. The real moments on protactinium, and their order, may be quite different, or they may vanish.", "Protactinium has no stable isotope, so this crystal is radioactive.", "r²SCAN puts the filled 5f levels of protactinium too high and the empty ones too low, which can close a gap.", "Without a U, r²SCAN can turn an insulating sulfide or selenide with moments into a metal, as r²SCAN did GaV₄S₈ in our tests, though most such metals had no gap in HSE06 either.", "r²SCAN can give a metal moments that are too large, or that the real one lacks, and can choose the wrong order."], "caution": "Some of these results are doubtful; see the notes after them.", "values": {"formation_energy_eV_per_atom": -1.502, "energy_above_hull_meV_per_atom": 38, "cohesive_energy_eV_per_atom": 4.49, "band_gap_eV": 0.0, "states_at_fermi_level_per_eV_per_atom": 0.36, "unenhanced_sommerfeld_coefficient_mJ_per_K2_per_mol_of_atoms": 0.84, "density_g_per_cm3": 5.9, "volume_Å3_per_atom": 24.68, "magnetic_order": "antiferromagnetic", "kind_of_order_is_decided_in_this_method": false, "net_moment_μB_per_formula_unit": 0.0, "formation_energy_with_spin_orbit_eV_per_atom": -1.501, "band_gap_with_spin_orbit_eV": 0.0, "states_at_fermi_level_with_spin_orbit_per_eV_per_atom": 0.38, "dimensions_of_bonding": 3, "is_polar": false, "nearest_neighbours_Å": {"Ti–Se": 2.75, "Pa–Se": 2.82, "Na–Se": 2.93}, "neighbours": {"Na1": "6 Se (2 at 2.98 and 4 at 3.09 Å) [NaSe₆ octahedron, angles 81 to 99°]", "Na2": "6 Se at 2.93 to 3.05 Å [NaSe₆ octahedron, angles 80 to 98°]", "Pa": "6 Se at 2.82 to 2.94 Å [PaSe₆ octahedron]", "Ti": "6 Se (4 at 2.75 and 2 at 2.76 Å) [TiSe₆ octahedron, angles 87 to 93°]", "Se1": "1 Ti at 2.76 Å, 2 Pa at 2.87 Å and 3 Na (2 at 2.93 and 1 at 3.05 Å)", "Se2": "3 Pa (2 at 2.92 and 1 at 2.94 Å) and 3 Na (2 at 2.97 and 1 at 2.98 Å)", "Se3": "2 Ti at 2.75 Å, 1 Pa at 2.82 Å and 3 Na (1 at 2.95 and 2 at 3.09 Å)"}, "shortest_distances_of_other_pairs_Å": {"Pa–Ti": 3.91}, "lowest_mixture_of_other_formulas": [{"formula": "Na2PaSe3", "space_group": "C2/m", "share_of_atoms": 0.75, "formation_energy_eV_per_atom": -1.61, "structure_is_from": "OQMD"}, {"formula": "Ti5Se4", "space_group": "I4/m", "share_of_atoms": 0.125, "formation_energy_eV_per_atom": -1.177, "structure_is_from": "the Materials Project"}, {"formula": "Pa2Se3", "space_group": "Pnma", "share_of_atoms": 0.104, "formation_energy_eV_per_atom": -1.596, "structure_is_by_analogy": true}, {"formula": "Ti2Se", "space_group": "Pnnm", "share_of_atoms": 0.021, "formation_energy_eV_per_atom": -0.927, "structure_is_from": "the Materials Project"}], "energy_above_that_mixture_meV_per_atom": 38}, "structure": {"cell": {"a": 18.294, "b": 4.001, "c": 8.498, "beta": 107.73}, "sites": [["Na", "2a", 0, 0, 0], ["Na", "4i", 0.3325, 0, 0.6685], ["Pa", "4i", 0.3385, 0, 0.1792], ["Ti", "2c", 0, 0, 0.5], ["Se", "4i", 0.1578, 0, 0.577], ["Se", "4i", 0.1698, 0, 0.0753], ["Se", "4i", 0.4997, 0, 0.7221]], "relaxed_in": "r²SCAN", "before_relaxation": {"source": "a calculated one from the Alexandria database", "space_group": "C2/m", "cell": {"a": 18.403, "b": 4.015, "c": 8.527, "beta": 109.16}, "sites": [["Na", "2a", 0, 0, 0], ["Na", "4i", 0.3322, 0, 0.6689], ["Pa", "4i", 0.3383, 0, 0.1782], ["Ti", "2c", 0, 0, 0.5], ["Se", "4i", 0.1563, 0, 0.5778], ["Se", "4i", 0.1698, 0, 0.075], ["Se", "4i", 0.4998, 0, 0.7197]]}}, "notes_on_the_results": {"notes": ["Through its 6 Se, Na1 shares edges with 6 Na, 4 Pa and 2 Ti, and corners with 2 Pa and 4 Ti. Through its 6 Se, Na2 shares edges with 6 Na, 4 Pa and 2 Ti, and corners with 5 Pa and 1 Ti. Through its 6 Se, Pa shares edges with 6 Na, 4 Pa and 2 Ti, and corners with 6 Na. Through its 6 Se, Ti shares edges with 6 Na, 4 Pa and 2 Ti, and corners with 6 Na.", "The formation energy is relative to bcc Na, tetragonal Pa, ω-Ti (lower in r²SCAN than its usual form) and trigonal Se.", "The magnetic order is undecided, since the lowest states are too close to rank with confidence."]}, "run_times": {"relaxation_and_ground_state": ["The learned potential PET-MAD, first guess at the structure, which DFT may not use (12 atoms): 14 s on 4 vCPUs (AMD EPYC).", "r²SCAN single point, 2 runs (12 atoms): 11 s (36 k-points, spin-polarised) and 11 s (160 k-points, light settings) on 4 vCPUs (AMD EPYC).", "r²SCAN single point, 17 runs (spin-polarised): from 7 s (12 atoms, 160 k-points, light settings) to 84 s (24 atoms, 96 k-points, light settings) on 16 vCPUs, summing to 7.2 min.", "r²SCAN relaxation (12 atoms, 160 k-points, spin-polarised, 5 steps): 20 s on 16 vCPUs (AMD EPYC).", "r²SCAN single point with band energies (24 atoms, 144 k-points, bands at 131 k-points, spin-polarised): 75 s on 16 vCPUs (AMD EPYC).", "r²SCAN single point with density of states (24 atoms, 48 k-points, 384-point k-mesh for the density of states, spin-polarised): 37 s on 16 vCPUs (AMD EPYC).", "r²SCAN+SOC single point with density of states (24 atoms, 48 k-points, 384-point k-mesh for the density of states): 2.2 min on 16 vCPUs (AMD EPYC).", "Together these used 3.2 vCPU-hours."]}}